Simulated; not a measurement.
{"formula": "C12H12HgN6O8", "space_group": "P-1", "property": "Bader charges", "method": {"name": "r²SCAN+rVV10, with Bader's analysis of the density", "program": "our DFT code", "known_error": "In our tests on over 100 crystals, our DFT code's and VASP's mean charges of an element differed by 0.01 e in the median, and by about 0.3 e at most, in perchlorates, where our DFT code's match a calculation with all the electrons."}, "notes": ["Sites are numbered by element in the order of the structure's list, and are given only where an element's atoms differ by 0.05 e or more.", "A Bader charge is not an oxidation state: in a salt it's usually smaller, and in an alloy it also counts how the atoms share the space.", "Our own script averages the atoms' charges, and gives any maximum of the density on a bond between two like atoms of a non-metal or metalloid to those atoms.", "The values leave out spin–orbit coupling.", "The remaining notes are on the crystal's structure and ground state.", "In a crystal of molecules, the gap in r²SCAN+rVV10 was typically 35 to 45% narrower than by G₀W₀ in our tests."], "values": {"mean_charges_e": {"Hg": 1.11, "C": 0.43, "O": -0.73, "N": -0.58, "H": 0.25}, "charges_of_unlike_sites_e": {"C1": 0.01, "C2": 0.55, "C3": 0.51, "C4": 0.0, "C5": 0.0, "C6": -0.01, "C7": -0.01, "C8": 0.52, "C9": -0.01, "C10": 0.53, "C11": 1.58, "C12": 1.56, "O1": -0.59, "O2": -0.57, "O3": -0.58, "O4": -0.57, "O5": -1.2, "O6": -1.22, "O7": -0.55, "O8": -0.57, "N1": -1.29, "N2": 0.88, "N3": -1.29, "N4": -1.32, "N5": -1.33, "N6": 0.87, "H1": 0.12, "H2": 0.14, "H3": 0.12, "H4": 0.11, "H5": 0.15, "H6": 0.14, "H7": 0.13, "H8": 0.5, "H9": 0.51, "H10": 0.5, "H11": 0.1, "H12": 0.52}, "mean_basin_volumes_Å3": {"Hg": 19.7, "C": 9.5, "O": 15.4, "N": 11.3, "H": 4.6}}, "structure": {"cell": {"a": 6.455, "b": 9.558, "c": 13.491, "alpha": 74.13, "beta": 86.84, "gamma": 73.84}, "sites": [["Hg", "2i", 0.2285, 0.2464, 0.2256], ["C", "2i", 0.0174, 0.3011, 0.9042], ["C", "2i", 0.0885, 0.8394, 0.9025], ["C", "2i", 0.1183, 0.302, 0.9921], ["C", "2i", 0.1435, 0.7724, 0.085], ["C", "2i", 0.1963, 0.8443, 0.9871], ["C", "2i", 0.2039, 0.0701, 0.5644], ["C", "2i", 0.1972, 0.1933, 0.601], ["C", "2i", 0.2296, 0.0848, 0.4596], ["C", "2i", 0.2273, 0.3242, 0.5333], ["C", "2i", 0.2553, 0.3304, 0.4298], ["C", "2i", 0.2968, 0.4641, 0.3506], ["C", "2i", 0.2896, 0.3812, 0.9891], ["O", "2i", 0.181, 0.5255, 0.6893], ["O", "2i", 0.1873, 0.7413, 0.7105], ["O", "2i", 0.2522, 0.9434, 0.2725], ["O", "2i", 0.2644, 0.6952, 0.562], ["O", "2i", 0.3256, 0.4597, 0.2595], ["O", "2i", 0.3742, 0.3752, 0.072], ["O", "2i", 0.4757, 0.2135, 0.776], ["O", "2i", 0.475, 0.9793, 0.8006], ["N", "2i", 0.0643, 0.2329, 0.0866], ["N", "2i", 0.212, 0.6541, 0.6537], ["N", "2i", 0.252, 0.2127, 0.3943], ["N", "2i", 0.3059, 0.5832, 0.3809], ["N", "2i", 0.3454, 0.4559, 0.8992], ["N", "2i", 0.4341, 0.9162, 0.2318], ["H", "2i", 0.0607, 0.3578, 0.8283], ["H", "2i", 0.1258, 0.8929, 0.8247], ["H", "2i", 0.2278, 0.7715, 0.1524], ["H", "2i", 0.1717, 0.1877, 0.6819], ["H", "2i", 0.1888, 0.9637, 0.6147], ["H", "2i", 0.2309, -0.0064, 0.4263], ["H", "2i", 0.2281, 0.4186, 0.5631], ["H", "2i", 0.2866, 0.5916, 0.4545], ["H", "2i", 0.2799, 0.4636, 0.8303], ["H", "2i", 0.3528, 0.6667, 0.328], ["H", "2i", 0.32, 0.9036, 0.974], ["H", "2i", 0.4577, 0.513, 0.8988]], "relaxed_in": "r²SCAN+rVV10", "starting_structure": "a measured one from the Crystallography Open Database"}, "ground_state": {"method": "r²SCAN+rVV10", "program": "our DFT code", "energy_above_hull_meV_per_atom": 385, "magnetic_order": "none"}, "run_times": {"this_property": ["Our DFT code, r²SCAN+rVV10 single point with Bader charges (78 atoms, 64 k-points): 80 s on 16 vCPUs (Intel Xeon)."]}}